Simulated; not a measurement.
{"formula": "Ag4TiS5", "space_group": "I4", "property": "band gap", "method": {"name": "HSE06, without phonons or spin–orbit coupling, but for the values that name the coupling", "program": "dft", "known_error": "In our tests on nine compounds of Cu with an early transition metal, HSE06 was usually too wide, by 0.3 eV on average, and in two such oxides of Ag it was within 0.25."}, "notes": ["HSE06's band edges were sought on its k-mesh, at points where the ground state's bands lie at or near their edges, and where its own levels pointed to a narrower gap. So a place that symmetry doesn't fix is usually taken from those bands, and is only rough.", "The change that spin–orbit coupling makes to the gap is from HSE06 made self-consistent with it.", "Coordinates of k are in the reciprocal axes of the conventional cell."], "values": {"band_gap_eV": 0.41, "gap_type": "indirect", "valence_top_at": "near k = (0.63, 0.35, 0.13)", "conduction_bottom_at": "Γ", "least_direct_gap_eV": 0.56, "least_direct_gap_at": "near k = (0, 0, 0.48)", "band_gap_with_spin_orbit_eV": 0.41, "least_direct_gap_with_spin_orbit_eV": 0.56}, "structure": {"cell": {"a": 7.842, "c": 6.465}, "sites": [["Ag", "8c", 0.0965, 0.3039, 0], ["Ti", "2a", 0, 0, 0.4742], ["S", "2a", 0, 0, 0.1222], ["S", "8c", 0.0916, 0.2743, 0.5913]], "relaxed_in": "r²SCAN", "starting_structure": "a calculated one from the Alexandria database"}, "ground_state": {"method": "r²SCAN", "program": "dft", "energy_above_hull_meV_per_atom": 75, "band_gap_eV": 0.19, "magnetic_order": "none"}, "run_times": {"this_property": ["HSE06 single point with band energies, 5 runs (10 atoms): from 30 s (4×4×4 k-mesh, bands at 10 k-points) to 51 s (108 k-points, bands at 14 k-points) on 16 vCPUs, summing to 3.3 min.", "HSE06 single point, 2 runs (10 atoms): 17 s (4×4×4 k-mesh) and 20 s (108 k-points) on 16 vCPUs (AMD EPYC).", "r²SCAN+SOC single point with band energies (10 atoms, 4×4×4 k-mesh, with a search for the band edges over many further k-points): 12 s on 16 vCPUs (AMD EPYC).", "HSE06+SOC single point with band energies, 3 runs (10 atoms, 4×4×4 k-mesh): from 2.2 min (bands at 3 k-points) to 2.7 min (bands at 17 k-points) on 32 vCPUs, summing to 7.5 min.", "Together these used 5.1 vCPU-hours."]}}